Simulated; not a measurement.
{"formula": "Sc4Ir3Pt", "space_group": "R-3m", "property": "plasma frequency and Fermi velocity", "method": {"name": "r²SCAN", "program": "The DFT code and BoltzTraP2 26.3.1", "known_error": "In our tests on 28 metals, its plasma frequencies missed the measured ones by 13% in the median and were mostly too high, most of all in the magnets Fe and FeSn, at 1.7 and 2.6 times the measured."}, "notes": ["BoltzTraP2 interpolated the bands from 1248 irreducible k-points. The sums over the Fermi surface are at 300 K, without spin–orbit coupling. The plasma frequency is Drude's, unscreened. All electrons are taken to have one mean free path λ, which isn't calculated. Correlations that make electrons heavier are left out."], "structure": {"cell": {"a": 4.57, "c": 22.381}, "sites": [["Sc", "6c", 0, 0, 0.124], ["Sc", "6c", 0, 0, 0.374], ["Ir", "3a", 0, 0, 0], ["Ir", "6c", 0, 0, 0.2502], ["Pt", "3b", 0, 0, 0.5]], "relaxed_in": "r²SCAN", "starting_structure": "a calculated one from the Alexandria database"}, "values": {"plasma_frequency_eV": 5.41, "rms_fermi_velocity_1e5_m_per_s": 5.97, "resistivity_times_mean_free_path_1e-16_ohm_m2": 11.0, "lowest_plasma_frequency_eV": 5.39, "highest_plasma_frequency_eV": 5.42, "resistivity_times_mean_free_path_along_best_axis_1e-16_ohm_m2": 11.0, "resistivity_times_mean_free_path_along_worst_axis_1e-16_ohm_m2": 11.0}, "ground_state": {"method": "r²SCAN", "program": "dft", "energy_above_hull_meV_per_atom": 29, "magnetic_order": "none"}, "notes_on_the_results": {"notes": ["The plasma frequency is 5.42 eV in the ab plane and 5.39 along c, with a root mean square of 5.41. On their own k-mesh, these sums have 0.53 states per eV and atom at the Fermi level.", "The remaining notes are on the crystal's structure and ground state.", "Another structure of this formula, one built by analogy with a form of Sc₄OsIr₃, in space group P4/mmm, lies 19 meV per atom below the crystal."]}, "run_times": {"this_property": ["r²SCAN single point with band energies (8 atoms, 392 k-points, bands at 58 k-points): 15 s on 4 vCPUs (Intel Xeon).", "r²SCAN single point with band energies, 6 runs (8 atoms, 392 k-points): from 7 s (bands at 169 k-points) to 21 s (bands at 320 k-points) on 16 vCPUs, summing to 80 s.", "BoltzTraP2, band interpolation and Boltzmann transport, 4 runs (8 atoms, 4 bands): from 6 s (58 irreducible k-points) to 11 s (1,248 irreducible k-points) on 4 vCPUs (AMD EPYC), summing to 35 s.", "Together these used 25 vCPU-minutes."]}}